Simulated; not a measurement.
{"what": "The least recoil energy that knocks H₂O off a surface, as in sputtering and in the ion step of plasma atomic layer etching", "surface": "α-quartz SiO₂(0001) with 9.7 geminal silanols per nm², then modified (added HF: 2 in the cell, or 1.4 per nm²)", "kick": "It's given to the group H₂O, led by its H, along the outward normal. All its atoms get the same velocity, whereas a real collision usually hits one. Of a recoil of the H alone, only 6% would be the motion of the group as a whole, so its threshold could be quite different.", "series": "Other records change the material, its ending, the modifier, its coverage, the kicked atoms or the angle.", "method": "Born–Oppenheimer molecular dynamics in plane-wave PAW DFT, with r²SCAN in VASP, a cutoff of 400 eV and no dipole correction. So these trajectories have PREC = Accurate, a tolerance of 2e-6 eV for the electrons, and steps at most two thirds as long. The cell has Γ alone, Gaussian smearing of 0.08 eV, whose free energy it follows, and the PAW files F, H, O and Si.", "search": "The kicked atoms are given one common velocity, and the rest start still, at 0 K. Velocity Verlet moves them on VASP's forces, with no thermostat and a time step that keeps each move under about 0.1 Å. As bonds stretch, the electrons are solved again from spin-polarised starts, and a lower state is taken. A trial near the threshold then goes back to about where that state became the lower. The energy that it still gains is added to the outward motion of the kicked atoms and their ligands. A trial ends once the leading atom has turned back, or has come clear, with whatever it carries, by 2.5 Å more than the covalent radii's sum and at least 4 Å, or by 0.8 Å less once it's over the whole slab and pulled by under 0.2 eV/Å. One that does neither in 1.6 ps or 1,050 steps, or that nears the slab's next image, counts as not leaving. One that is clear counts as leaving if it has energy to spare. That is its kinetic energy along the normal, less the binding that remains and the numerical drift of the total energy, of which a hot molecule, or one with atoms that weren't kicked, is charged only its rise's share. The binding comes from the slab and the fragment calculated apart, each neutral and as it stands. Kicks are tried until one that takes it off and one that doesn't lie within 6%. That assumes that a stronger kick never does less, which can fail where the atom runs into others or can take them with it. Where that seemed likely, a weaker kick was tried too.", "limits": "This is one site and one direction, and counts only the first flight. What leaves is taken to be neutral, and the electrons stay in their lowest state that was found. Their total spin is free to change, which a real flight may be too quick for, and would then cost more. There are no vibrations, which would spread the threshold, and no spin–orbit coupling, which would lower it for a heavy open-shell atom. It isn't the ion energy at which sputtering begins, since an ion passes on only part of its energy, and that has to be turned outwards.", "check_against_measurements": "Three thresholds in r²SCAN were checked against electron-beam damage. A threshold's largest part is the energy to free an atom, which was checked by 24 elements' cohesive energies, without zero-point or spin–orbit terms. In r²SCAN those are a mean of 0.36 eV (6%) off, and the differences between elements 0.51 eV (25%), of which 94% have the right sign. The three thresholds meet the marks that were set beforehand, and those differences miss theirs, of 20%. Neither check has a surface of this sort, so it's unchecked.", "slab": "F₂H₃₀O₈₄Si₃₅, over 144 Å². The slab was cut from the bulk crystal, with five planes of Si. Its lowest layers are held at the bulk's places, and their cut bonds are capped with OH. Its top was annealed with the learned potential PET-MAD-S 1.6, and r²SCAN+rVV10 then chose among several forms. The modified layer is the lowest, in r²SCAN+rVV10 in our DFT code, of those that learned potentials proposed after 3,539 trial structures. A plasma leaves a layer that is less ordered, and often thicker. Its lattice is r²SCAN+rVV10's, from our DFT code. Its free atoms were relaxed in r²SCAN in VASP, to a largest force of 0.03 eV/Å.", "threshold_in_r²SCAN": {"eV": 0.745, "between_eV": [0.7118, 0.751], "found": "where the spare energy vanishes, by interpolation", "the_H_leaves_just_above_it_as": "H₂O", "ratio_to_the_frozen_removal_energy": 1.0}, "the_kicked_atoms": {"about": "In r²SCAN, before the kick. Bonds are judged by distance, up to 1.25 times the covalent radii's sum, but none is counted between a compound's cations, and only one for an H on a non-metal. Bader's charges scatter by about 0.1 e between like atoms.", "kicked_mass_Da": 18.0, "depth_of_the_H_under_the_highest_atom_Å": 0.0, "bonds_to_the_rest_Å": "none", "bonds_within_the_group_Å": {"H–O": [0.96], "O–H": [0.97]}, "nearest_contact": "O–H, at 1.73 Å. With no bond by that rule, it may still be held by its charge or by hydrogen bonds.", "Bader_charges_e": {"the_kicked_H": 0.63, "the_whole_group": 0.03}, "the_slab's_gap_on_these_k_points_eV": 6.41}, "frozen_removal_energy": {"about": "The energy to take the kicked atoms far away with every atom frozen, theirs and the slab's, as single points on the r²SCAN structure. The slab and the free atoms are each neutral, and each the lowest that a few starting spins led to. The other methods start from r²SCAN's electronic states, and only rVV10 has long-range dispersion. Nothing relaxes, so it's more than a desorption energy.", "eV": {"r²SCAN": 0.75, "r²SCAN+rVV10": 0.84, "PBEsol": 0.75, "RPBE": 0.43, "HSE06": 0.65}, "the_methods": "agree that it costs energy", "spread_eV": 0.4, "spread_%_of_r²SCAN's": 53.8, "moments_in_r²SCAN_μB": {"free H₂O": 0, "the slab that is left": 0.0}}, "trials_in_r²SCAN": [{"kick_eV": 0.7118, "outcome": "H₂O comes clear, but would fall back", "after_fs": 130, "steps_calculated": 130, "highest_rise_of_the_group's_centre_Å": 2.26, "kinetic_energy_along_the_normal_eV": 0.09, "binding_that_remains_eV": 0.12, "spare_eV": -0.03, "drift_of_the_total_energy_%_of_the_kick": 0.0}, {"kick_eV": 0.751, "outcome": "H₂O leaves", "after_fs": 119, "steps_calculated": 119, "highest_rise_of_the_group's_centre_Å": 2.26, "kinetic_energy_along_the_normal_eV": 0.13, "binding_that_remains_eV": 0.12, "spare_eV": 0.01, "drift_of_the_total_energy_%_of_the_kick": 0.0}], "the_slowest_flight_that_left": {"about": "In r²SCAN, after the kick of 0.751 eV. The rise, the kinetic energy and the pull are along the normal, for the centre of mass of the kicked atoms with any ligands that hung on them, less any that have broken away. Their moment is that within the PAW spheres, which hold only part of it.", "columns": ["fs", "rise_Å", "kinetic_energy_eV", "the_cell's_potential_energy_eV", "pull_back_eV_per_Å", "moment_μB"], "rows": [[19.0, 0.52, 0.62, 0.12, 0.38, 0.0], [40.0, 1.02, 0.43, 0.3, 0.36, 0.0], [66.0, 1.51, 0.27, 0.45, 0.28, 0.0], [99.0, 2.01, 0.16, 0.55, 0.17, 0.0]], "hardest_pull_eV_per_Å": 0.39, "at_a_rise_of_Å": 0.65, "as_H₂O_comes_clear": {"angle_from_the_normal_deg": 15, "kinetic_energy_of_its_sideways_motion_eV": 0.01, "kinetic_energy_of_its_rotation_and_vibration_eV": 0.0, "kinetic_energy_of_the_slab_eV": 0.03, "largest_move_of_an_atom_of_the_slab_Å": 0.31}}, "tests_of_the_method": {"The frozen removal energy in r²SCAN on a shifted 2×2 mesh": {"eV": 0.75, "difference_eV": 0.0, "difference_%": 0.1}}, "structure": {"about": "In Å, with atoms counted from 0.", "cell": [[12.878, 0.0, 0.0], [-6.439, 11.153, 0.0], [0.0, 0.0, 25.3]], "symbols": ["Si", "Si", "Si", "Si", "Si", "Si", "Si", "O", "O", "O", "O", "O", "O", "O", "O", "O", "O", "O", "O", "O", "O", "Si", "Si", "Si", "Si", "Si", "Si", "Si", "O", "O", "O", "O", "O", "O", "O", "O", "O", "O", "O", "O", "O", "O", "H", "H", "H", "H", "H", "H", "H", "H", "H", "H", "H", "H", "H", "H", "O", "O", "O", "O", "O", "O", "O", "O", "O", "O", "O", "O", "O", "O", "Si", "Si", "Si", "Si", "Si", "Si", "Si", "O", "O", "O", "O", "O", "O", "O", "O", "O", "O", "O", "O", "O", "O", "Si", "Si", "Si", "Si", "Si", "Si", "Si", "O", "O", "O", "O", "O", "O", "O", "O", "O", "O", "O", "O", "O", "O", "Si", "Si", "Si", "Si", "Si", "Si", "Si", "O", "O", "O", "O", "O", "O", "O", "H", "H", "O", "O", "O", "O", "O", "O", "H", "H", "H", "H", "H", "H", "H", "H", "H", "H", "H", "O", "H", "F", "H", "F", "H"], "positions": [[-0.493, 2.562, 3.098], [-1.413, 7.342, 3.098], [4.106, 0.968, 3.098], [3.186, 5.748, 3.098], [2.267, 10.528, 3.098], [7.786, 4.155, 3.098], [6.866, 8.935, 3.098], [0.478, 3.7, 3.697], [-0.442, 8.48, 3.697], [5.077, 2.107, 3.697], [4.157, 6.887, 3.697], [9.677, 0.514, 3.697], [8.757, 5.293, 3.697], [-5.042, 10.073, 3.697], [-2.709, 11.097, 4.291], [2.81, 4.724, 4.291], [1.891, 9.504, 4.291], [7.41, 3.131, 4.291], [6.49, 7.911, 4.291], [-0.869, 1.538, 4.291], [-1.789, 6.317, 4.291], [-3.974, 10.299, 4.89], [1.545, 3.926, 4.89], [0.625, 8.706, 4.89], [6.144, 2.333, 4.89], [5.224, 7.113, 4.89], [10.744, 0.739, 4.89], [-3.054, 5.519, 4.89], [0.299, 1.628, 2.0], [-0.621, 6.408, 2.0], [4.898, 0.035, 2.0], [3.978, 4.815, 2.0], [3.058, 9.595, 2.0], [8.578, 3.222, 2.0], [7.658, 8.001, 2.0], [-1.658, 3.46, 2.441], [-2.578, 8.24, 2.441], [2.942, 1.867, 2.441], [2.022, 6.647, 2.441], [7.541, 0.274, 2.441], [6.621, 5.054, 2.441], [5.701, 9.833, 2.441], [0.004, 0.703, 2.009], [-0.916, 5.483, 2.009], [-1.836, 10.263, 2.009], [3.683, 3.89, 2.009], [2.764, 8.669, 2.009], [8.283, 2.296, 2.009], [7.363, 7.076, 2.009], [10.314, 3.192, 2.192], [-3.484, 7.972, 2.192], [2.035, 1.599, 2.192], [1.115, 6.379, 2.192], [6.634, 0.006, 2.192], [5.714, 4.786, 2.192], [4.794, 9.565, 2.192], [2.008, 2.519, 5.521], [1.101, 7.305, 5.524], [6.607, 0.916, 5.497], [5.7, 5.705, 5.509], [4.775, 10.477, 5.495], [10.297, 4.113, 5.516], [-3.497, 8.891, 5.507], [-4.651, 11.143, 6.088], [0.872, 4.78, 6.091], [-0.082, 9.543, 6.074], [5.479, 3.18, 6.097], [4.53, 7.95, 6.083], [10.067, 1.584, 6.088], [9.15, 6.374, 6.093], [1.744, 1.469, 6.723], [0.85, 6.261, 6.735], [-0.13, 11.025, 6.694], [5.455, 4.667, 6.725], [4.481, 9.437, 6.698], [10.039, 3.066, 6.723], [-3.75, 7.86, 6.728], [0.295, 1.651, 7.408], [-0.577, 6.478, 7.456], [4.858, 0.082, 7.36], [4.025, 4.875, 7.441], [3.026, 9.664, 7.355], [8.602, 3.274, 7.422], [7.695, 8.108, 7.434], [2.878, 1.687, 7.858], [2.011, 6.467, 7.843], [7.424, 0.075, 7.84], [6.612, 4.891, 7.831], [5.601, 9.639, 7.84], [-1.691, 3.269, 7.845], [-2.597, 8.075, 7.841], [-0.425, 2.555, 8.537], [-1.322, 7.399, 8.563], [4.165, 0.974, 8.514], [3.282, 5.782, 8.557], [2.296, 10.561, 8.483], [7.876, 4.19, 8.542], [6.908, 9.003, 8.529], [0.644, 3.607, 9.11], [-0.292, 8.498, 9.135], [5.229, 2.035, 9.085], [4.315, 6.873, 9.141], [9.744, 0.571, 8.973], [8.934, 5.263, 9.109], [-5.02, 10.197, 9.061], [3.706, 0.078, 9.782], [2.802, 4.904, 9.824], [1.916, 9.705, 9.793], [7.394, 3.316, 9.809], [6.489, 8.138, 9.823], [-0.92, 1.672, 9.809], [-1.803, 6.547, 9.847], [-4.037, 10.459, 10.313], [1.575, 4.011, 10.373], [0.701, 8.817, 10.385], [6.169, 2.416, 10.351], [5.322, 7.167, 10.381], [10.626, 0.907, 10.273], [-2.978, 5.573, 10.376], [1.708, 0.157, 11.496], [0.643, 4.92, 11.366], [-0.079, 9.742, 11.478], [5.267, 3.323, 11.371], [4.501, 7.888, 11.587], [9.776, 1.798, 11.333], [9.026, 6.255, 11.563], [4.304, 3.155, 11.378], [3.533, 7.932, 11.509], [2.332, 2.792, 11.124], [1.42, 7.532, 11.05], [6.939, 1.192, 11.078], [6.163, 5.901, 10.954], [6.443, 9.787, 12.847], [-2.123, 4.316, 10.963], [5.745, 5.063, 11.243], [5.676, 9.401, 12.386], [6.832, 9.071, 13.362], [-0.744, 9.266, 12.034], [8.059, 6.259, 11.434], [1.016, 6.654, 11.221], [-2.563, 3.496, 11.271], [7.465, 10.821, 12.037], [6.576, 0.308, 11.318], [-0.318, 4.722, 11.317], [1.945, 1.927, 11.377], [-1.821, 8.171, 12.839], [-2.586, 7.812, 12.359], [-3.563, 9.047, 10.871], [-1.506, 7.462, 13.411], [11.095, -0.436, 10.975], [8.813, 1.615, 11.373]], "held_atoms": [0, 1, 2, 3, 4, 5, 6, 7, 8, 9, 10, 11, 12, 13, 14, 15, 16, 17, 18, 19, 20, 21, 22, 23, 24, 25, 26, 27, 28, 29, 30, 31, 32, 33, 34, 35, 36, 37, 38, 39, 40, 41, 42, 43, 44, 45, 46, 47, 48, 49, 50, 51, 52, 53, 54, 55], "kicked_atoms": [148, 145, 146], "direction_of_the_kick": [0, 0, 1], "moves_of_over_0.2_Å_by_the_end_of_the_trial_at_0.751_eV": {"H 137": [0.2, 0.08, 0.22], "O 145": [0.11, 0.19, 2.23], "H 146": [0.22, -0.12, 2.49], "H 148": [0.28, 0.54, 2.41]}}, "run_times": ["r²SCAN relaxation in VASP (151 atoms): 1,141 s on 32 vCPUs (AMD EPYC).", "single point in VASP (r²SCAN), 6 runs (148 to 151 atoms): 86 to 355 s each on 32 vCPUs (AMD EPYC, Intel Xeon).", "single points of a free atom or molecule in VASP, in several spin states (r²SCAN), 3 runs (3 atoms): 37 to 93 s each on 16 vCPUs (AMD EPYC, Intel Xeon).", "a leg of a r²SCAN trajectory in VASP, 8 runs (151 atoms): 959 to 4,647 s each on 32 vCPUs (AMD EPYC, Intel Xeon).", "single points in VASP (r²SCAN, r²SCAN+rVV10, PBEsol, RPBE), 2 runs (148 to 151 atoms): 174 to 191 s each on 32 vCPUs (AMD EPYC, Intel Xeon).", "single points of a free atom or molecule in VASP, in several spin states (r²SCAN, r²SCAN+rVV10, PBEsol, RPBE) (3 atoms): 42 s on 16 vCPUs (AMD EPYC).", "r²SCAN single point in VASP, with Bader's charges by critic2 (151 atoms): 126 s on 32 vCPUs (Intel Xeon).", "single points in VASP (r²SCAN, HSE06), 2 runs (148 to 151 atoms): 560 to 655 s each on 32 vCPUs (AMD EPYC).", "single points of a free atom or molecule in VASP, in several spin states (r²SCAN, HSE06) (3 atoms): 57 s on 16 vCPUs (AMD EPYC)."]}